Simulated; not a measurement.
{"material": "amorphous SiO₂/largely crystalline HfO₂ with an oxide layer of 75% Ge and 25% Sr", "family": "dipole layers between amorphous silica and largely crystalline hafnia", "design": {"dopant": "Ge", "codopant": "Sr", "share": 25}, "added_cations_1e14_per_cm2": {"Ge": 5.44, "Sr": 1.81}, "method": "Learned potentials made this structure. NEP89 quenched the two films, and PET-MAD relaxed them, and then, with every mass set to 25 u, melted the middle of the stack at 5000 K, held it at 3200 K for 4.5 ps, cooled it to 1400 K in 9 ps and then to 100 K, and relaxed it. r²SCAN at 500 eV (PAW, Γ point, dipole correction) then relaxed it for up to 12 steps, towards 0.12 eV/Å. Atoms tagged 0 stayed where the potentials put them, and those tagged 2 moved as one body. The undoped stacks' and crystalline oxides' values were calculated beforehand in the DFT code, with the same PAW files. A threshold shift is the vacuum step of a blank, which is the same stack with a layer of HfO₂, less this stack's.", "check_against_measurements": "This method missed its check: for six elements, differences between mean shifts were 0.32 V off, where 0.25 was allowed and predicting no change gives 0.44. That supports a large change's direction, and not its size. The other quantities are unchecked. No measured shift was compared for Ge. Measured with Sr alone, in other stacks: the most negative of five caps of unknown dose (Kirsch et al., Applied Physics Letters, 2008), whose shifts were 0.25 to 0.6 V in size (Sivasubramani et al., VLSI Symposium 2007).", "limits": "There is no silicon channel, gate metal or fixed charge, and the layer was put at the interface by hand. The potentials have no explicit long-range electrostatics. PET-MAD's energies favour large dipoles more than r²SCAN's do, so it probably exaggerates differences between layers. The slab's free faces can set its gap. The melt's height is fixed by an assumed volume for each oxide, which the added thickness mostly repeats.", "note": "This is one small glass. Its step scatters from glass to glass by 0.6 to 1.2 V, depending on the layer, so only the mean of many is a prediction. A state's shares are as the DFT code divides it among the atoms, and another division would give other shares.", "zero_of_the_shifts": "The blank only adds HfO₂ to HfO₂, which should shift nothing, yet its vacuum step lies 0.26 ± 0.05 V from that of the stack with no layer, for an unknown cause. So the zero of these shifts is unsure by about that much, and those from the blank were mostly more negative than the measured ones.", "threshold_shift_of_all_cells_V": {"mean": -0.5, "standard_error": 0.07, "cells": 128, "mean_from_the_stack_with_no_layer": -0.235}, "r2SCAN": {"vacuum_step_hafnia_less_silica_eV": 0.928, "slab_gap_eV": 3.078, "highest_filled_state_shares": {"O": 0.95, "Si": 0.0, "Hf": 0.05, "Ge": 0.0, "Sr": 0.0}, "lowest_empty_state_shares": {"O": 0.64, "Si": 0.34, "Hf": 0.0, "Ge": 0.01, "Sr": 0.01}, "threshold_shift_V": -2.317, "largest_force_left_eV_per_angstrom": 0.108, "dopants": {"Ge": {"effective_coordination_number": 4.07, "oxygen_bond_angstrom": 1.765, "share_of_its_oxygens_on_Si": 0.43, "share_of_its_oxygens_on_Hf": 0.52}, "Sr": {"effective_coordination_number": 5.61, "oxygen_bond_angstrom": 2.545, "share_of_its_oxygens_on_Si": 0.46, "share_of_its_oxygens_on_Hf": 0.54}}, "Si_O_Si_bridges": 39, "oxygens_on_one_Si": 17, "O_O_bonds": 0}, "structure_from_the_learned_potentials": {"cell_angstrom": [10.5, 10.5, 29.0], "elements": "O O O Si O O Si Si O O O O O O Si O O Si Si O O O Si O O Si Si Si Si O O O Si Si O O O O O O O O O Si O Si O O O O O O Si Si Si O Si O Si O Si O O Si O Si Si O O O O O O O Hf O O O Hf O O O Hf O O O O Hf Hf Hf O Hf Hf Hf O Hf Hf O Hf O Hf Hf O O O Hf Hf O O O O O Hf O O O Hf O O O Hf Hf O Hf O Hf Hf O O O O O O O O O Hf O O O O O O O Ge Ge O Sr Ge Ge O O O O O O O Sr O O O Ge Ge O O O", "tags": "0010101110110011100001100000111101010111100011001100110001111111000011002121222112111212221121211121112122122111121222122221211111122211222212121111111111111111111111", "positions_angstrom": [[1.993, 1.491, 8.72], [4.124, 2.274, 7.323], [6.956, 4.478, 12.106], [9.264, 4.665, 5.799], [8.567, 9.566, 10.356], [5.684, 2.677, 5.292], [4.708, 9.569, 9.3], [2.432, 3.392, 10.971], [9.222, 3.384, 9.263], [8.797, 4.752, 7.354], [6.807, 10.469, 12.531], [0.636, 5.632, 9.278], [2.145, 7.383, 7.784], [10.11, 0.345, 8.476], [7.561, 5.243, 10.852], [1.797, 9.883, 11.817], [3.292, 3.622, 9.597], [0.971, 0.713, 7.713], [4.201, 2.12, 5.718], [4.209, 0.537, 5.356], [8.827, 8.846, 5.809], [5.491, 3.568, 14.106], [8.814, 10.079, 8.956], [0.707, 1.694, 6.43], [6.186, 9.282, 5.788], [2.077, 8.446, 6.551], [9.853, 7.606, 6.119], [4.667, 9.713, 6.176], [6.46, 3.158, 12.888], [5.138, 8.366, 11.958], [0.29, 7.723, 13.298], [6.984, 4.656, 9.408], [0.854, 7.152, 8.748], [0.189, 8.066, 14.819], [7.365, 2.613, 7.423], [4.752, 6.046, 10.763], [4.688, 10.034, 7.765], [3.234, 9.168, 9.802], [1.047, 9.413, 15.291], [0.792, 8.287, 9.899], [2.75, 1.859, 11.263], [10.065, 7.369, 7.745], [2.804, 2.816, 5.145], [7.881, 3.848, 8.34], [5.344, 0.22, 10.239], [9.113, 3.382, 16.475], [1.689, 9.894, 7.155], [1.978, 3.761, 7.422], [0.829, 3.572, 10.786], [7.183, 6.829, 10.99], [3.549, 8.567, 5.875], [7.71, 10.076, 7.812], [2.6, 0.695, 12.353], [10.241, 4.459, 10.007], [2.926, 2.761, 8.29], [8.186, 3.61, 5.126], [1.425, 3.113, 6.036], [5.631, 8.228, 9.401], [5.502, 0.629, 11.806], [8.908, 2.72, 17.907], [5.664, 7.385, 10.769], [2.095, 1.102, 16.164], [5.698, 2.24, 11.796], [2.091, 8.655, 10.832], [9.304, 6.249, 5.382], [7.235, 2.443, 5.8], [7.643, 9.903, 6.201], [7.726, 0.898, 5.51], [9.178, 5.281, 10.941], [2.909, 4.426, 12.128], [0.268, 4.088, 5.466], [0.856, 7.983, 5.567], [8.232, 4.763, 23.822], [0.604, 6.799, 18.484], [1.688, 3.01, 23.446], [5.574, 7.764, 16.689], [8.23, 1.264, 23.817], [0.216, 10.012, 22.06], [9.603, 8.261, 22.347], [4.146, 1.237, 20.221], [9.139, 8.181, 15.307], [0.214, 3.013, 22.058], [5.538, 8.21, 18.659], [9.467, 0.113, 13.654], [8.896, 4.768, 20.114], [2.939, 10.018, 21.862], [4.246, 10.224, 18.01], [1.688, 10.012, 23.448], [1.689, 6.51, 23.441], [6.939, 6.511, 23.449], [3.564, 6.42, 18.29], [2.488, 2.864, 19.836], [4.355, 8.263, 22.344], [2.859, 10.042, 19.725], [2.983, 8.263, 23.814], [8.226, 10.0, 19.609], [8.128, 6.604, 19.719], [9.484, 8.165, 20.19], [6.935, 3.011, 23.446], [6.269, 6.259, 19.003], [8.175, 2.816, 19.707], [7.336, 8.639, 16.087], [0.54, 1.262, 23.874], [7.222, 10.478, 15.318], [2.983, 4.761, 23.812], [9.602, 1.262, 22.346], [0.491, 0.89, 14.902], [5.791, 8.265, 23.874], [5.464, 3.01, 22.056], [6.325, 3.42, 18.978], [9.308, 1.224, 20.283], [1.585, 8.356, 20.215], [5.297, 1.564, 18.446], [2.941, 6.513, 21.858], [4.199, 6.465, 13.587], [5.467, 6.513, 22.059], [4.35, 1.261, 22.346], [0.542, 4.764, 23.872], [7.024, 9.501, 17.912], [8.19, 10.012, 21.863], [6.938, 10.012, 23.446], [9.6, 4.762, 22.347], [8.233, 8.262, 23.82], [4.947, 4.807, 18.542], [0.542, 8.259, 23.872], [2.325, 6.286, 19.845], [2.88, 9.913, 16.371], [7.726, 2.361, 13.507], [4.193, 8.425, 20.171], [1.918, 9.176, 17.941], [1.631, 1.122, 19.612], [8.189, 6.512, 21.864], [0.217, 6.511, 22.052], [5.79, 4.761, 23.871], [6.909, 1.069, 19.524], [1.422, 4.543, 19.719], [4.354, 4.761, 22.342], [5.789, 1.261, 23.872], [2.936, 3.007, 21.859], [2.981, 1.263, 23.822], [3.94, 4.805, 20.299], [8.187, 3.015, 21.862], [9.754, 9.703, 18.24], [5.469, 10.013, 22.053], [4.992, 8.109, 13.739], [0.381, 8.576, 18.917], [7.711, 3.983, 15.882], [3.36, 6.376, 15.901], [7.83, 0.65, 13.86], [3.534, 6.03, 12.023], [3.776, 3.018, 18.316], [2.414, 7.242, 11.524], [3.829, 8.86, 14.812], [1.746, 1.353, 13.511], [10.182, 4.617, 16.628], [5.04, 4.76, 16.5], [4.152, 0.279, 12.663], [8.711, 8.373, 12.462], [7.005, 8.36, 20.075], [9.811, 2.332, 15.478], [5.707, 1.98, 16.533], [6.022, 3.505, 15.79], [10.139, 6.276, 17.066], [6.642, 7.999, 14.186], [0.794, 6.894, 15.847], [8.593, 6.858, 17.643]]}, "structure_after_r2SCAN": {"cell_angstrom": [10.5, 10.5, 29.0], "elements": "O O O Si O O Si Si O O O O O O Si O O Si Si O O O Si O O Si Si Si Si O O O Si Si O O O O O O O O O Si O Si O O O O O O Si Si Si O Si O Si O Si O O Si O Si Si O O O O O O O Hf O O O Hf O O O Hf O O O O Hf Hf Hf O Hf Hf Hf O Hf Hf O Hf O Hf Hf O O O Hf Hf O O O O O Hf O O O Hf O O O Hf Hf O Hf O Hf Hf O O O O O O O O O Hf O O O O O O O Ge Ge O Sr Ge Ge O O O O O O O Sr O O O Ge Ge O O O", "tags": "0010101110110011100001100000111101010111100011001100110001111111000011002121222112111212221121211121112122122111121222122221211111122211222212121111111111111111111111", "positions_angstrom": [[1.993, 1.491, 8.72], [4.124, 2.274, 7.323], [6.987, 4.393, 12.164], [9.264, 4.665, 5.799], [8.573, 9.51, 10.358], [5.684, 2.677, 5.292], [4.733, 9.553, 9.32], [2.432, 3.355, 10.985], [9.234, 3.369, 9.227], [8.797, 4.752, 7.354], [6.81, 10.398, 12.615], [0.617, 5.63, 9.266], [2.145, 7.383, 7.784], [10.11, 0.345, 8.476], [7.556, 5.182, 10.906], [1.8, 9.858, 11.825], [3.311, 3.576, 9.615], [0.971, 0.713, 7.713], [4.201, 2.12, 5.718], [4.209, 0.537, 5.356], [8.827, 8.846, 5.809], [5.542, 3.455, 14.216], [8.808, 10.084, 8.977], [0.707, 1.694, 6.43], [6.186, 9.282, 5.788], [2.077, 8.446, 6.551], [9.853, 7.606, 6.119], [4.667, 9.713, 6.176], [6.504, 3.078, 12.986], [5.147, 8.3, 12.04], [0.265, 7.605, 13.412], [6.99, 4.619, 9.436], [0.854, 7.152, 8.748], [0.145, 7.915, 14.948], [7.365, 2.613, 7.423], [4.746, 6.014, 10.804], [4.688, 10.034, 7.765], [3.248, 9.167, 9.802], [1.001, 9.267, 15.409], [0.812, 8.284, 9.893], [2.723, 1.833, 11.327], [10.065, 7.369, 7.745], [2.804, 2.816, 5.145], [7.881, 3.848, 8.34], [5.379, 0.18, 10.284], [9.083, 3.194, 16.639], [1.689, 9.894, 7.155], [1.978, 3.761, 7.422], [0.839, 3.538, 10.733], [7.176, 6.768, 11.036], [3.549, 8.567, 5.875], [7.71, 10.076, 7.812], [2.596, 0.656, 12.415], [10.239, 4.439, 9.997], [2.926, 2.761, 8.29], [8.186, 3.61, 5.126], [1.425, 3.113, 6.036], [5.634, 8.197, 9.45], [5.522, 0.57, 11.873], [8.884, 2.557, 18.08], [5.664, 7.352, 10.83], [2.08, 0.935, 16.28], [5.726, 2.18, 11.879], [2.11, 8.642, 10.836], [9.304, 6.249, 5.382], [7.235, 2.443, 5.8], [7.643, 9.903, 6.201], [7.726, 0.898, 5.51], [9.176, 5.224, 10.951], [2.873, 4.41, 12.128], [0.268, 4.088, 5.466], [0.856, 7.983, 5.567], [8.148, 4.558, 23.987], [0.566, 6.611, 18.614], [1.604, 2.806, 23.611], [5.524, 7.608, 16.8], [8.145, 1.059, 23.982], [0.132, 9.807, 22.226], [9.518, 8.056, 22.512], [4.091, 1.043, 20.372], [9.089, 8.055, 15.399], [0.13, 2.808, 22.224], [5.485, 8.006, 18.803], [9.474, 0.006, 13.715], [8.826, 4.573, 20.278], [2.855, 9.814, 22.028], [4.178, 10.053, 18.142], [1.604, 9.807, 23.613], [1.604, 6.305, 23.607], [6.855, 6.306, 23.615], [3.528, 6.232, 18.418], [2.436, 2.681, 19.997], [4.27, 8.058, 22.509], [2.797, 9.855, 19.892], [2.898, 8.059, 23.979], [8.17, 9.815, 19.766], [8.07, 6.406, 19.882], [9.427, 7.962, 20.337], [6.851, 2.806, 23.612], [6.23, 6.063, 19.126], [8.111, 2.624, 19.877], [7.298, 8.5, 16.229], [0.455, 1.058, 24.039], [7.24, 10.353, 15.415], [2.898, 4.556, 23.977], [9.518, 1.057, 22.512], [0.5, 0.744, 15.011], [5.707, 8.06, 24.039], [5.38, 2.806, 22.221], [6.278, 3.223, 19.113], [9.237, 1.02, 20.436], [1.526, 8.174, 20.367], [5.241, 1.375, 18.6], [2.857, 6.308, 22.023], [4.158, 6.395, 13.639], [5.383, 6.308, 22.225], [4.266, 1.056, 22.512], [0.457, 4.559, 24.037], [6.958, 9.339, 18.044], [8.106, 9.807, 22.028], [6.853, 9.807, 23.611], [9.516, 4.557, 22.512], [8.148, 8.057, 23.985], [4.896, 4.607, 18.695], [0.457, 8.054, 24.038], [2.294, 6.109, 19.998], [2.846, 9.744, 16.534], [7.773, 2.263, 13.569], [4.129, 8.221, 20.306], [1.851, 9.0, 18.077], [1.584, 0.937, 19.757], [8.105, 6.307, 22.029], [0.133, 6.306, 22.217], [5.706, 4.557, 24.036], [6.847, 0.879, 19.682], [1.384, 4.373, 19.876], [4.269, 4.556, 22.507], [5.704, 1.056, 24.038], [2.851, 2.802, 22.024], [2.897, 1.058, 23.987], [3.889, 4.621, 20.447], [8.102, 2.81, 22.027], [9.686, 9.498, 18.385], [5.384, 9.808, 22.219], [4.974, 8.029, 13.839], [0.325, 8.382, 19.065], [7.682, 3.78, 16.03], [3.383, 6.215, 16.031], [7.846, 0.557, 13.971], [3.52, 6.005, 12.061], [3.728, 2.831, 18.471], [2.421, 7.221, 11.512], [3.804, 8.77, 14.902], [1.744, 1.255, 13.605], [10.133, 4.452, 16.741], [5.007, 4.572, 16.641], [4.148, 0.226, 12.69], [8.7, 8.313, 12.576], [6.944, 8.164, 20.206], [9.775, 2.126, 15.643], [5.643, 1.798, 16.658], [5.992, 3.322, 15.932], [10.099, 6.107, 17.201], [6.616, 7.882, 14.283], [0.737, 6.74, 15.967], [8.55, 6.706, 17.765]]}, "run_times": ["melt and quench of 2 cells with the learned potential PET-MAD, 64 runs (166 atoms): 2,012 to 7,295 s each on 4 vCPUs (AMD EPYC, Intel Xeon).", "r²SCAN relaxation, 128 runs (166 atoms): 103 to 1,021 s each on 16 vCPUs (AMD EPYC, Intel Xeon).", "HSE06 single point, 4 runs (166 atoms): 735 to 802 s each on 16 vCPUs (AMD EPYC, Intel Xeon)."]}